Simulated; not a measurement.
{"formula": "Tl3SbS3", "space_group": "R3m", "property": "point defect", "of": {"defect": "Sb vacancy"}, "method": {"name": "r²SCAN+rVV10 supercell at one k-point, searched from several starting structures in PBEsol, corrected for its size, and set against HSE06's band edges", "program": "VASP 6.6.1, with our DFT code for the band edges and the permittivity, and pydefect 0.10.1 for the correction"}, "notes": ["The remaining notes are on the crystal's structure and ground state.", "The gap in r²SCAN+rVV10 is typically 20 to 30% too narrow, by our tests.", "With spin–orbit coupling a gap in r²SCAN+rVV10 is usually too narrow, so it needn't be nearer the real one than the gap without."], "caution": "Some of these results are doubtful; see the notes after them.", "structure": {"cell": {"a": 9.525, "c": 7.39}, "sites": [["Tl", "9b", 0.128, 0.872, 0], ["Sb", "3a", 0, 0, 0.5694], ["S", "9b", 0.13, 0.87, 0.411]], "relaxed_in": "r²SCAN+rVV10", "starting_structure": "a calculated one from the Materials Project"}, "values": {"host_band_gap_eV": 1.93, "stable_charges": [2, 1, -1, -3], "further_charges_may_be_stable": true, "transition_levels": [{"charges": "+2/+1", "above_valence_band_eV": 0.26, "below_conduction_band_eV": 1.68}, {"charges": "+1/-1", "above_valence_band_eV": 0.96, "below_conduction_band_eV": 0.97}, {"charges": "-1/-3", "above_valence_band_eV": 1.21, "below_conduction_band_eV": 0.72}], "formation_energy_with_fermi_level_at_valence_band_top_eV": {"+3": 0.43, "+2": -0.12, "+1": 0.14, "-1": 2.07, "-3": 4.49}, "formation_energy_with_fermi_level_in_mid_gap_eV": 1.1, "growth_for_these_energies": {"favours_the_defect": "most", "chemical_potentials_from_elements_at_0_K_eV": {"Sb": -0.95}, "in_equilibrium_with": ["solid Tl₂S from the Materials Project", "solid Tl₃SbS₄ from the Materials Project"]}, "opposite_growth": {"chemical_potentials_from_elements_at_0_K_eV": {"Sb": 0.0}, "in_equilibrium_with": ["elemental Sb"], "adds_to_formation_energy_eV": 0.95}, "unpaired_electrons": {"+2": 1, "+1": 0, "-1": 0, "-3": null}}, "ground_state": {"method": "r²SCAN+rVV10", "program": "our DFT code", "energy_above_hull_meV_per_atom": 0, "magnetic_order": "none"}, "notes_on_the_results": {"notes": ["Charges from +3 to −3 were calculated, in a supercell of 56 atoms whose images lie 12.1 Å apart. There, at one mean-value k-point, away from Γ, VASP relaxed a range of defect structures with PBEsol, and then, with r²SCAN+rVV10, the best at each charge that the defect held. A relaxation stops, often at its first step in the second functional, once it is predicted to gain under 4 meV more in the first or 8 meV in the second, and that gain is counted. One that runs out of steps may have up to 50 meV left. The size correction (after Kumagai and Oba) uses a static permittivity of 18 to 24 by axis.", "Aligned by the mean electrostatic potential, HSE06's valence-band top lies 0.17 eV below r²SCAN+rVV10's, and its conduction-band bottom 0.18 eV above r²SCAN+rVV10's, whose gap is 1.58 eV with the supercell's settings. These values leave out spin–orbit coupling, which narrows the ground state's gap by 0.32 eV. Unless it is said below, a deep level stays put while those edges move, so its depth changes by that edge's shift.", "The level (+1/−1) is where those two charges cross, but the charge 0 may be stable between them, since its hole might trap itself in so polar a crystal, and no distortion that would trap it was calculated. The charge of +1 may not be stable at all, since the state at a charge of 0 may lie lower. The level (−1/−3) takes more than one electron at once, but a charge between may be stable, so a negative U isn't shown.", "At a charge of −3, one Tl atom nearby moves 3.8 Å, into the empty site, and then has 4 S at 2.83 to 3.38 Å. At a charge of −1, one S atom nearby moves 1.1 Å, and then has 1 S at 2.08 Å, while 2 other S atoms move 0.7 to 1.1 Å, and 4 atoms have between them formed 1 S–S bond of 2.08 Å and 1 S–Sb bond of 2.78 Å. At a charge of +1, one S atom nearby moves 2.0 Å, into the empty site, and then has 2 S at 2.08 Å. At a charge of +2, with one unpaired electron and 78% of the atoms' spin on three S, one S atom nearby moves 2.1 Å, into the empty site, and then has 2 S at 2.01 Å.", "At a charge of +3 and +1 at least one starting structure didn't settle, or rearranged the whole cell, and is left out. At the higher charges, the vacancy's holes can bond the anions around it in many ways. So further starting structures brought those anions together, or moved one towards the empty site. The most promising new structures, if any, were also relaxed in r²SCAN+rVV10, and count where it finds them clearly lower. A still lower one isn't ruled out. That near the valence-band top, and at so high a charge, (+2/+1) may not lie in the gap at all, given the error of the correction for the cell's size. Its structures include those of a second search, for the crystal's doping limits, which chooses its own starting structures and charges. It found a new best structure at one charge or more. Each of those new best structures, as PBEsol had it, was also relaxed at the charges beside its own, which gave a new or lower structure at charges of −2 and −3. Such a structure was kept in place of the first search's only if r²SCAN+rVV10 put it over 0.05 eV lower, both with and without the size correction and the band edges' moves. As a check, the structure that traps the hole was relaxed in r²SCAN+rVV10 without it, at a charge of −3. It ended 0.02 eV below the state that is counted, or 0.01 eV below it with the size correction. The values leave that gain out.", "A state at a charge of 0 isn't counted, since a carrier might trap itself more deeply.", "With the Fermi level less than 0.06 eV above the valence-band top, or near enough to the conduction-band bottom, its energy is below zero, so it would form until it had pushed the Fermi level back.", "At a charge of +3, where it isn't stable, the last carriers may be the band's own, which only so small a cell holds near the defect. At a charge of −3 it has in effect become Tl on Sb's site beside a vacancy of Tl. No barrier to that change was calculated, so a plain vacancy may persist, with other levels. Only the nearest neighbours are listed, so longer bonds may be left out.", "Separate calculations, on this crystal or similar ones, suggest that, at a charge of −2 or −3, the vacancy may have a lower structure than this search found. So the values that this is estimated to change most aren't given, and others may be off by some tenths of an eV. The other values and notes are for the structures that were found, which may persist behind a barrier that wasn't calculated."], "on_the_method": {"known_error": "This sort of defect wasn't checked systematically, but donors' levels deeper than 0.1 eV were 0.4 eV from measured ones on average, and anion vacancies' 0.6 eV; formation energies were 0.5 eV off for Schottky and Frenkel pairs, nearly all in halides, and a like calculation of neutral oxygen vacancies was 0.8 eV off."}}, "run_times": {"this_property": ["Our DFT code, r²SCAN single point, 2 runs (7 atoms): 7 s (54 k-points) and 9 s (6×6×6 k-mesh) on 4 vCPUs (AMD EPYC).", "Our DFT code, r²SCAN single point with band energies, 3 runs (7 atoms, 54 k-points): from 7 s (bands at 12 k-points) to 13 s (bands at 62 k-points) on 4 vCPUs (AMD EPYC), summing to 32 s.", "Our DFT code, HSE06 single point with band energies (7 atoms, 54 k-points, bands at 2 k-points): 30 s on 16 vCPUs (AMD EPYC).", "Our DFT code, r²SCAN single point with band energies (7 atoms, 100 k-points, bands at 4 k-points): 7 s on 4 vCPUs (AMD EPYC).", "Our DFT code, r²SCAN DFPT Γ-point phonons, permittivity and Born charges with their ground state (7 atoms, 100 k-points, further k-points of its own for the field's response): 26 s on 16 vCPUs (AMD EPYC).", "pydefect, finite-size charge corrections, 70 runs: 2 to 9 s each on 4 vCPUs, summing to 3.2 min.", "A calculation may also rest on runs that weren't added for it.", "Its runs, timed or not, include those on the perfect crystal, and any on an element, but not those behind its hull of competing phases."]}}